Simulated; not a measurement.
{"formula": "Ba2WS5", "space_group": "I4mm", "property": "lattice thermal conductivity", "of": {"temperature_K": 600}, "method": {"name": "the phonons' Boltzmann equation with three-phonon, four-phonon and isotope scattering, and wave-like tunnelling between branches, on forces from r²SCAN+rVV10", "program": "The DFT code, phono3py 4.13 and FourPhonon 1.3, with our own scripts for the force constants", "known_error": "In our tests near 300 K, some in PBEsol, crystals that were too anharmonic for this method or had imaginary modes came out at 0.3 to 4 times the measured value."}, "notes": ["The crystal is taken as perfectly ordered, and any mixing of its elements on one kind of site, as in a solid solution, would usually lower the conductivity, and greatly if their masses differ widely.", "An element's sites are numbered in the order in which the structure lists them.", "Wavevectors q are in the reciprocal axes of the conventional cell.", "The values leave out spin–orbit coupling."], "caution": "Some of these results are doubtful; see the notes after them.", "values": {"conductivity_W_per_m_K": null}, "structure": {"cell": {"a": 7.129, "c": 8.515}, "sites": [["Ba", "4b", 0, 0.5, 0], ["W", "2a", 0, 0, 0.1951], ["S", "2a", 0, 0, 0.9451], ["S", "8c", 0.227, 0.227, 0.2582]], "relaxed_in": "r²SCAN+rVV10", "starting_structure": "a calculated one from the Alexandria database"}, "ground_state": {"method": "r²SCAN+rVV10", "program": "dft", "energy_above_hull_meV_per_atom": 57, "magnetic_order": "none"}, "notes_on_the_results": {"notes": ["The conductivity isn't settled, since at 600 K the calculated widths of its phonons are on average 11.3% of their frequencies, and we trust this perturbation theory only up to 8%. The fitted force constants give no imaginary phonon.", "The solution itself came to 0.62 W/(m K), as a mean over directions. That and the figures below may be far off, and count as no values. In our tests, crystals that were too anharmonic mostly came out at 0.4 to 0.9 times their measured conductivities, but CuI at 4 times. The force constants were fitted to the forces in 140 randomly displaced supercells, with Born charges found by perturbation theory with r²SCAN.", "By direction, the solution came to 0.65 W/(m K) in the plane of a and b, and 0.55 along c.", "The heat capacity is 1.50 MJ/(m³ K). In displacements as large as classical thermal motion's, the cubic forces are 26% of the harmonic ones. The strongest bonds set that figure, which says little of a loosely held atom. Over all the modes, most of which carry little heat, the phonons' widths are on average 11.3% of their frequencies. Four-phonon collisions make 16% of the scattering of those that carry the heat.", "Half of the heat is carried by phonons below 32 cm⁻¹, and nine tenths below 94, in a spectrum that reaches 539 and whose widest gap runs from 404 to 533. Half is carried by free paths of over 8.5 nm, in modes that hold 0.57% of the heat capacity. Half is carried by phonons that are faster than 1.9 km/s, and half by those that live longer than 4.2 ps. These medians follow whichever modes still carry the heat, so more scattering can raise them.", "By frequency, in steps of 20 cm⁻¹ from zero, the shares of the heat are 31, 31, 17, 8, 4, 3, 1 and 0%, with 5% above 160. By branch, counted from the lowest at each wavevector, the first 6 carry 26, 21, 31, 1, 4 and 4%, and the other 18 together 13%.", "These are the 8 modes with the largest shares of the heat on this mesh of 1,458 wavevectors, each with its number of equivalent wavevectors, its frequency, speed and lifetime, and their joint share: branch 3 at q = (0, 0, 1/9), ×2, 16 cm⁻¹, 3.6 km/s, 49 ps, 5.8%; branch 3 at q = (1/9, 0, 0), ×4, 19 cm⁻¹, 3.7 km/s, 17 ps, 5.5%; branch 1 at q = (1/9, 0, 1/9), ×8, 13 cm⁻¹, 1.9 km/s, 34 ps, 4.5%; branch 3 at q = (1/9, 0, 1/9), ×8, 26 cm⁻¹, 3.7 km/s, 6.2 ps, 3.2%; branch 1 at q = (1/9, 0, 0), ×4, 12 cm⁻¹, 2.2 km/s, 26 ps, 2.9%; branch 3 at q = (1/9, 1/9, 1/9), ×8, 32 cm⁻¹, 3.4 km/s, 5.1 ps, 2.0%; branch 3 at q = (1/9, 1/9, 0), ×4, 28 cm⁻¹, 3.6 km/s, 8.0 ps, 2.0%; branch 2 at q = (1/9, 0, 0), ×4, 12 cm⁻¹, 2.3 km/s, 16 ps, 2.0%. The modes nearest Γ also stand for the longer waves that the mesh misses, so their shares, and those of the lowest frequencies, depend on the mesh. The four-phonon rates are sampled at random, so the lifetime and share of a mode that is scattered mostly that way can be far off.", "It would be 14% higher without four-phonon scattering, the same with one isotope of each element, and the same by relaxation times, which treat every collision as resisting the flow. Tunnelling between modes gives 30% of it, or 0.18 W/(m K), which is left out of the shares of the heat above. Our own correction for the longest sound waves, which phono3py's mesh samples poorly, gives 10% of the conductivity. In grains of 100 nm, whose walls scatter every phonon, it is 0.54 W/(m K), or 87% as much. That includes 0.18 W/(m K) of tunnelling, which was calculated again with the walls' scattering added to the modes' widths. Of the heat in those grains, tunnelling aside, half is carried below 37 cm⁻¹ and nine tenths below 104, and the lowest three branches carry 74%. With tunnelling, the conductivity within such a grain is 0.58 W/(m K) along a, 0.58 along b and 0.46 along c. Tunnelling isn't calculated again for the mean values without four-phonon scattering and with one isotope of each element, but is held at 0.18 W/(m K).", "By the fitted force constants, the lowest optical mode at Γ is 59 cm⁻¹, moving the atoms mostly perpendicular to c, with 77% of its kinetic energy on Ba and 22% on S (16% on S2); and the lowest mode of the waves that double the cell, at q = (1/2, 0, 1/2), is 36 cm⁻¹, moving the atoms mostly perpendicular to c, with 50% of its kinetic energy on Ba, 32% on W and 17% on S (16% on S2). Under 40 cm⁻¹ the fit can be off by tens of cm⁻¹, and can hide a weak instability. A mode can be low because its atoms are heavy, so these shares needn't show which atom is held most loosely.", "At 600 K its phonons are strongly damped. Heat then also shifts their frequencies, which is left out, and can change the value by a third or more.", "A separate calculation of its harmonic spectrum, by frozen waves, found no imaginary mode at its own wavevectors.", "The remaining notes are on the crystal's structure and ground state.", "At its size, the gap in r²SCAN+rVV10 is typically 20 to 40% too narrow, by our tests, and can be under half the real one."]}, "run_times": {"this_property": ["Drawing of randomly displaced supercells: 1 s on 4 vCPUs (Intel Xeon).", "r²SCAN+rVV10 single point, 126 runs: from 4 s (24 atoms, 12 k-points) to 18 s (40 atoms, 16 k-points) on 16 vCPUs (AMD EPYC), summing to 17 min.", "r²SCAN+rVV10 single point, 18 runs (24 atoms, 9 k-points): 16 to 19 s each on 4 vCPUs (Intel Xeon), summing to 5.4 min.", "r²SCAN DFPT permittivity and Born charges with their ground state (8 atoms, 5×5×5 k-mesh, further k-points of its own for the field's response): 16 s on 16 vCPUs (AMD EPYC).", "phono3py and FourPhonon, phonon Boltzmann transport with three-phonon scattering and randomly sampled four-phonon processes, after a fit of force constants to given forces (8 atoms, 1,458 three-phonon q-points): 4.3 min on 16 vCPUs (AMD EPYC).", "Together these used 6.0 vCPU-hours."]}}